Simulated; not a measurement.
{"formula": "In2TeSe", "space_group": "I4_1/amd", "property": "optical response and colour of a metal", "method": {"name": "r²SCAN+rVV10", "program": "dft", "known_error": "In our tests on 21 metals, its reflectance near 633 nm missed the measured one by 4 percentage points in the median, but by 19 to 28 in copper, TiN and AuAl₂, and in an earlier test by 38 in VN."}, "notes": ["The spectrum is that of independent particles, without local fields or spin–orbit coupling. The free electrons' damping isn't calculated, but taken as 0.1 eV. The transitions between bands are smeared by 0.1 eV, and their lifetimes, which would smooth peaks and dips, are left out.", "A reflectance is a flat surface's at normal incidence, and the colour is that of its mirror reflection in daylight. They and ε are means over polarisations. The film is free-standing and has that mean ε, and the sunlight is AM1.5G. The sphere is far smaller than the wavelength, and a value for a range is a mean over photon energy. The dip is the lowest clear local minimum from 390 to 750 nm, and its place is only rough.", "The lowest plasmon is taken as the first energy at which ε₁ rises through zero with an ε₂ under 2, or under 5 if that zero is sharp. The strongest peak of energy loss can lie far higher."], "values": {"unscreened_plasma_energy_of_free_electrons_eV": 5.76, "least_unscreened_plasma_energy_over_polarisations_eV": 5.52, "polarisation_of_plasmon_and_onset": "along c", "lowest_plasmon_eV": 1.87, "interband_onset_eV": null, "width_of_clear_window_above_plasmon_eV": 0.06, "reflectance_percent": {"450 nm": 50, "550 nm": 32, "633 nm": 17, "650 nm": 14}, "permittivity_at_633_nm": {"ε1": 4.9, "ε2": 2.2}, "dip_in_reflectance": {"wavelength_nm": 660, "reflectance_percent": 13}, "interband_ε2": {"0.5 eV": 34, "0.75 eV": 21, "1 eV": 6.2, "1.25 eV": 2.8, "1.5 eV": 1.5, "2 eV": 2.2, "3 eV": 24, "5 eV": 7.7}, "colour_CIELAB": {"L*": 63, "a*": -6, "b*": -22, "C*": 23}, "sunlight_absorbed_by_an_opaque_piece_percent": 40, "daylight_through_a_10_nm_film_percent": 51, "width_of_hyperbolic_range_eV": 0.01, "absorption_of_a_small_sphere_in_water_um2_per_um3": {"400 to 700 nm": 9.4, "700 to 1350 nm": 18}, "mean_interband_ε2_from_800_to_2500_nm": 11}, "structure": {"origin_choice": 2, "cell": {"a": 6.04, "c": 11.969}, "sites": [["In", "8e", 0, 0.25, 0.1353], ["Te", "4a", 0, 0.75, 0.125], ["Se", "4b", 0, 0.25, 0.375]], "relaxed_in": "r²SCAN+rVV10", "starting_structure": "a calculated one from the Alexandria database"}, "ground_state": {"method": "r²SCAN+rVV10", "program": "dft", "energy_above_hull_meV_per_atom": 85, "magnetic_order": "none"}, "notes_on_the_results": {"notes": ["The free electrons' plasma energy is 5.76 eV (5.5 across c and 6.2 along c). The plasmon is given for light polarised along c, where the crystal conducts best. With the transitions between bands, the lowest plasmon lies at 1.87 eV, where that polarisation's ε₁ rises through zero and ε₂, with the free electrons' part, is 1.4. By axis, the lowest plasmons are: 1.72 eV across c and 1.87 eV along c.", "Up to 8 eV, the mean ε₂ of the transitions between bands has local peaks of 25 at 3.0 eV and 6.0 at 7.1 eV. For light polarised along c, the ε₂ of the transitions between bands is already over 1 at 0.3 eV, the lowest energy that is looked at, so no onset is given. But it falls under 1 higher up. Counting only energies below 5 eV, it stays there longest from 1.57 eV, and that stretch ends at 1.92 eV. It stays under 1 from the plasmon up to 1.92 eV, which is a clear window of 0.06 eV, less than the transitions are smeared by.", "At 633 nm, by axis, ε is 6.1 + 2.4i across c and 2.5 + 1.7i along c. Depending on the polarisation, it reflects 20% across c and 10% along c, a contrast of 10 points.", "Between 0.5 and 5 eV, a small sphere of it in water absorbs with its most prominent peak at 1.60 eV, where its cross-section for each volume is 58 μm² per μm³ and ε is −3.3 + 2.2i for the polarisation that absorbs most. By 5 eV that cross-section has risen further, to 69. The sphere's plasmon needs ε₁ near −3.5 and a small ε₂.", "From 1.73 eV to 1.86 eV, ε₁ is negative for one polarisation and positive for another, and that is the widest of several such stretches. But to count as hyperbolic it has to be larger in size than ε₂ in both, and no such range is 0.05 eV wide. Within that stretch it comes nearest at 1.80 eV, where ε is 2.0 + 1.7i across c and −1.8 + 1.4i along c.", "The remaining notes are on the crystal's structure and ground state.", "The crystal's relaxation began in space group Fddd with 8 atoms in the primitive cell, and ended within 0.03 Å of the higher symmetry of space group I4_1/amd."]}, "run_times": {"this_property": ["r²SCAN+rVV10 single point with independent-particle optics (8 atoms, 245 k-points, 120 bands, k·p interpolation between the k-points): 68 s on 4 vCPUs (AMD EPYC)."]}}